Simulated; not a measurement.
{"property": "hyperfine couplings of a paramagnetic defect, as ESR and ENDOR would see them", "host": "SiGe, ordered as zinc blende (the real alloy is random)", "formula": "SiGe", "defect": "Hg on a site of Si", "symbol": "Hg_Si", "charge": 1, "spin_S": "3/2", "method": "Every coupling is calculated by DFT, and not measured, in the plane-wave PAW program VASP 6.6.1 (a patched build), with the tensors as in Szász, Hornos, Marsman and Gali (Phys. Rev. B 88, 075202). Each is under its method's name: the screened hybrid HSE06; DD-PBE0, an unscreened hybrid with a share of 1/ε∞ = 0.081 of exact exchange (with ε∞ from HSE06 in our DFT code); the meta-GGA r²SCAN; or the GGA PBEsol. With less exact exchange a trapped carrier tends to spread further. The cell has 216 sites, on r²SCAN's lattice from our DFT code, with the Γ point alone, a cutoff of 400 eV and the PAW files Ge_GW, Hg and Si_GW. The starting structure and the spin came from an earlier search over sites, shapes and spins, in r²SCAN and HSE06 in our DFT code. HSE06 relaxed it at that spin, aiming at forces under 0.05 eV/Å. Each method was then made self-consistent at that one structure and spin, from HSE06's orbitals. To show the one k-point's error, which is probably smaller in the hybrids, PBEsol was also run on a 2×2×2 Monkhorst–Pack mesh. It leaves out the frozen core's polarisation at Ge, Hg and Si. No quadrupole coupling is given for Ge, as the field gradient there depends too much on the PAW file or on spin–orbit coupling. No zero-field splitting is given, since this method can't give one for spins on heavier atoms or on separate anions. The calculation is scalar-relativistic, with no spin–orbit coupling, and so has no g shift and no orbital term. It has no vibrations either. Nuclear spins, moments and abundances are from EasySpin's table, after Stone (IAEA INDC(NDS)-0658 and 0650).", "lab_check": "For nuclei other than transition-metal guests' own, the method passed its check against 73 measured couplings of 45 centres: HSE06's median error in a coupling's size was 7%, with 65 within 30%. DD-PBE0's was 7%, r²SCAN's 10% and PBEsol's 19%. HSE06's median error in 16 measured quadrupole couplings' sizes was 8%, and 58 of 71 centres had the point group of their source's model. Signs weren't checked, and many of the measured values were read from abstracts or from others' tables. Another 8 measured centres have no finished calculation.", "known_error": "In tests in HSE06 on a few centres, the largest coupling of the atom with the most spin changed by up to 7% in a cell twice as large (5 centres, in SiC, AlN, Si₃N₄ and HfO₂), by up to 3% with a higher cutoff and finer grids (9 centres), and by under 1% when relaxed further (10). In the first two of those tests, weaker couplings changed by up to 11% and 6%. All of those were at the Γ point. For five more centres in smaller cells of InGaZnO₄, In₂O₃ and ZnO, three of them at a mean-value point, the higher cutoff and finer grids changed none by over 4%. In narrower gaps the spin reaches further, and the errors are larger: for Se⁺ in Si, in PBEsol, 512 sites on a mesh changed the nearest Si's coupling by about 20%, and a weaker one by over a factor of two. Each PAW file was tested on a few small radicals or free ions, against all-electron X2C in PySCF in the same functional, with the coupling's operator by our own code. Each isotope below has VASP's error in a for the worst test with s-like spin, and for the worst with pure p or d spin, whose a comes from polarisation alone, where there was such a test. Those errors are percentages of the all-electron HSE06 value, and a positive one lies on the side away from zero. With p or d spin, much of r²SCAN's and PBEsol's difference from HSE06 in a is this error in the core's treatment, so b and the atoms' spins compare the functionals more fairly. The field gradients weren't tested in that way. Quadrupole couplings of B, Zn, Ga, Ge and In may be somewhat off. Searching 47 defects again, with three times the random moves, found a state that was over 0.1 eV lower at 5 of their 154 stable charges (3%), all in oxides.", "definitions": "Couplings are for H = S·A·I, with the state's whole spin S, and include the sign of the isotope's magnetic moment. The isotropic part a is the contact term. The axial part b is half of the dipolar principal value of largest size, so an axial tensor has a + 2b along its axis and a − b across it. At g = 2, 28.0 MHz splits a line by 1 mT. Vzz is the electric field gradient's principal value of largest size, and η is |Vxx − Vyy|/|Vzz|. In the methods other than HSE06, b and Vzz are from the principal values whose axes lie nearest to HSE06's. An atom's spin is the net spin, in electrons, of all the space that is nearer to it than to any other atom, so a vacancy's is shared among its neighbours. The parts by angular momentum are those within its PAW sphere, which misses much of a diffuse orbital and can take in some of a neighbour's. Places are in Å from the defect's middle. They and the axes are in the Cartesian frame of the primitive cell below. A small v is a vacancy.", "notes": ["Another state, with S = 1/2, was relaxed too, and in HSE06 lies 0.08 eV above this one, which is too close to tell which is the ground state.", "In HSE06 14% of the net spin lies on the half of the cell's atoms that are furthest from the defect and from its main spins, so its couplings probably depend on the cell's size.", "In PBEsol on the mesh a level is partly filled, or a filled one lies above an empty one, so there the state isn't a gapped ground state at this spin.", "In PBEsol the largest coupling of the atom with the most spin differs between the one k-point and the mesh by 21% of the larger, so the other methods' values may be rough too."], "structure_in_HSE06": {"in_words": "One Hg lies on a 4-fold site of Si, with 4 Ge at 2.59 to 2.60 Å.", "atoms_as_element_x_y_z_spin": ["Hg 0.00 0.00 0.00 0.34", "Ge -1.49 -1.51 -1.49 0.25", "Ge 1.51 1.49 -1.49 0.25", "Ge -1.49 1.49 1.51 0.25", "Ge 1.50 -1.50 1.50 0.25"]}, "spin_on_all_atoms_by_element": {"HSE06": {"Ge": 1.8, "Hg": 0.34, "Si": 0.86}, "DD-PBE0": {"Ge": 1.73, "Hg": 0.29, "Si": 0.99}, "r²SCAN": {"Ge": 1.79, "Hg": 0.29, "Si": 0.92}, "PBEsol": {"Ge": 1.68, "Hg": 0.24, "Si": 1.08}, "PBEsol on the mesh": {"Ge": 1.69, "Hg": 0.3, "Si": 1.01}}, "isotopes": {"¹⁹⁹Hg": {"I": "1/2", "γ/2π_MHz/T": 7.712, "natural_abundance_percent": 16.87, "tests_on_radicals": {"with s-like spin": {"all_electron_a_in_HSE06_MHz": 6331, "VASP's_error_percent": {"HSE06": 7, "r²SCAN": 8, "PBEsol": 13}}, "VASP's_error_in_b_in_HSE06_percent": 9}}, "⁷³Ge": {"I": "9/2", "γ/2π_MHz/T": -1.49, "Q_barn": -0.19, "natural_abundance_percent": 7.73, "tests_on_radicals": {"with s-like spin": {"all_electron_a_in_HSE06_MHz": -209, "VASP's_error_percent": {"HSE06": 1, "r²SCAN": -2, "PBEsol": 1}}, "with pure p spin": {"all_electron_a_in_HSE06_MHz": -60.2, "VASP's_error_percent": {"HSE06": -3, "r²SCAN": -14, "PBEsol": 0}}, "VASP's_error_in_b_in_HSE06_percent": 1}}, "²⁹Si": {"I": "1/2", "γ/2π_MHz/T": -8.465, "natural_abundance_percent": 4.6832, "tests_on_radicals": {"with s-like spin": {"all_electron_a_in_HSE06_MHz": -416, "VASP's_error_percent": {"HSE06": 1, "r²SCAN": -5, "PBEsol": 2}}, "with pure p spin": {"all_electron_a_in_HSE06_MHz": -145, "VASP's_error_percent": {"HSE06": 3, "r²SCAN": -15, "PBEsol": 8}}, "VASP's_error_in_b_in_HSE06_percent": -1}}}, "about_the_shells": "No symmetry was imposed on the runs. The approximate point group has those of the crystal's operations that keep the nearby atoms within 0.07 Å (0.2 Å in a flexible network, if its bonds match), and the main spins and their couplings within 15%, in HSE06 or on a mesh if one was run. Spins and tensors are averaged over it, since the supercell and its k-point often have less symmetry than the defect. Where they split like nuclei by more than that, the group found is too low. A shell is the nuclei of one element that lie about as far from the defect's middle and whose principal values match within about 5% of the largest, by symmetry or by chance. Its values are their mean, and its place, neighbours and axis are those of one of them. Only the defect's own atoms, those with the most spin and the most strongly coupled are given, and none that lies nearly as close to the defect's image in the next cell. The values are for one frozen structure, whose spin can be gathered on fewer atoms than ESR finds. A real centre that hops or tunnels between like distortions shows their average, and one on another of the host's sites may differ.", "approximate_point_group": "Td", "shells": [{"nucleus": "¹⁹⁹Hg", "count": 1, "role": "the defect's own and the one with the most spin in HSE06", "place_Å": "0.00 0.00 0.00", "neighbours": "4 Ge at 2.59 to 2.60 Å", "spin_on_each_atom": {"HSE06": 0.34, "DD-PBE0": 0.286, "r²SCAN": 0.289, "PBEsol": 0.242, "PBEsol on the mesh": 0.299}, "spin_in_its_sphere_in_HSE06": {"s": -0.014, "p": 0.184, "d": 0.034}, "isotropic_a_MHz": {"HSE06": -484, "DD-PBE0": -281, "r²SCAN": -456, "PBEsol": -126, "PBEsol on the mesh": -160}, "axial_b_MHz": {"HSE06": 0.0, "DD-PBE0": 0.0, "r²SCAN": 0.0, "PBEsol": 0.0, "PBEsol on the mesh": 0.0}, "principal_values_in_HSE06_MHz": [-484, -484, -484]}, {"nucleus": "⁷³Ge", "count": 4, "place_Å": "1.51 1.49 -1.49", "from_the_nearest_atom_with_the_most_spin_Å": 2.59, "neighbours": "3 Si at 2.38 Å and 1 Hg at 2.59 Å", "spin_on_each_atom": {"HSE06": 0.25, "DD-PBE0": 0.207, "r²SCAN": 0.217, "PBEsol": 0.172, "PBEsol on the mesh": 0.202}, "spin_in_its_sphere_in_HSE06": {"s": 0.007, "p": 0.138, "d": 0.005}, "isotropic_a_MHz": {"HSE06": -4.52, "DD-PBE0": -3.43, "r²SCAN": -4.43, "PBEsol": -3.45, "PBEsol on the mesh": -4.63}, "axial_b_MHz": {"HSE06": -4.4, "DD-PBE0": -3.51, "r²SCAN": -3.81, "PBEsol": -2.78, "PBEsol on the mesh": -3.4}, "principal_values_in_HSE06_MHz": [-13.3, -0.12, -0.12], "axis_of_b_in_HSE06": "0.58 0.58 -0.58"}, {"nucleus": "²⁹Si", "count": 12, "place_Å": "5.57 -0.01 -5.56", "from_the_nearest_atom_with_the_most_spin_Å": 7.87, "neighbours": "4 Ge at 2.40 Å", "spin_on_each_atom": {"HSE06": 0.017, "DD-PBE0": 0.017, "r²SCAN": 0.018, "PBEsol": 0.018, "PBEsol on the mesh": 0.018}, "spin_in_its_sphere_in_HSE06": {"s": 0.001, "p": 0.007, "d": 0.001}, "isotropic_a_MHz": {"HSE06": -1.41, "DD-PBE0": -1.38, "r²SCAN": -2.28, "PBEsol": -1.71, "PBEsol on the mesh": -3.32}, "axial_b_MHz": {"HSE06": -0.84, "DD-PBE0": -0.83, "r²SCAN": -0.84, "PBEsol": -0.79, "PBEsol on the mesh": -0.64}, "principal_values_in_HSE06_MHz": [-3.09, -0.64, -0.49], "axis_of_b_in_HSE06": "0.68 -0.26 -0.68"}, {"nucleus": "⁷³Ge", "count": 12, "place_Å": "4.19 1.39 -4.18", "from_the_nearest_atom_with_the_most_spin_Å": 6.08, "neighbours": "4 Si at 2.40 Å", "spin_on_each_atom": {"HSE06": 0.034, "DD-PBE0": 0.032, "r²SCAN": 0.033, "PBEsol": 0.03, "PBEsol on the mesh": 0.033}, "spin_in_its_sphere_in_HSE06": {"s": 0.002, "p": 0.021, "d": 0.001}, "isotropic_a_MHz": {"HSE06": -1.35, "DD-PBE0": -1.17, "r²SCAN": -1.78, "PBEsol": -1.32, "PBEsol on the mesh": -2.15}, "axial_b_MHz": {"HSE06": -0.74, "DD-PBE0": -0.66, "r²SCAN": -0.68, "PBEsol": -0.57, "PBEsol on the mesh": -0.64}, "principal_values_in_HSE06_MHz": [-2.83, -0.61, -0.6], "axis_of_b_in_HSE06": "0.63 0.46 -0.63"}, {"nucleus": "²⁹Si", "count": 12, "place_Å": "2.81 -0.01 -2.80", "from_the_nearest_atom_with_the_most_spin_Å": 3.96, "neighbours": "4 Ge at 2.38 to 2.40 Å", "spin_on_each_atom": {"HSE06": 0.036, "DD-PBE0": 0.036, "r²SCAN": 0.033, "PBEsol": 0.035, "PBEsol on the mesh": 0.038}, "spin_in_its_sphere_in_HSE06": {"p": 0.012, "d": 0.003}, "isotropic_a_MHz": {"HSE06": 0.61, "DD-PBE0": 0.13, "r²SCAN": -1.73, "PBEsol": -0.6, "PBEsol on the mesh": -2.4}, "axial_b_MHz": {"HSE06": -1.27, "DD-PBE0": -1.14, "r²SCAN": -1.12, "PBEsol": -0.97, "PBEsol on the mesh": -1.03}, "principal_values_in_HSE06_MHz": [-1.93, 1.89, 1.87], "axis_of_b_in_HSE06": "0.68 -0.28 -0.68"}, {"nucleus": "²⁹Si", "count": 12, "place_Å": "-2.77 -5.56 -2.77", "from_the_nearest_atom_with_the_most_spin_Å": 6.8, "neighbours": "4 Ge at 2.40 Å", "spin_on_each_atom": {"HSE06": 0.001, "DD-PBE0": 0.003, "r²SCAN": 0.002, "PBEsol": 0.005, "PBEsol on the mesh": 0.003}, "spin_in_its_sphere_in_HSE06": {"d": 0.001}, "isotropic_a_MHz": {"HSE06": 1.12, "DD-PBE0": 0.88, "r²SCAN": 0.81, "PBEsol": 0.61, "PBEsol on the mesh": 0.6}, "axial_b_MHz": {"HSE06": -0.18, "DD-PBE0": -0.2, "r²SCAN": -0.2, "PBEsol": -0.2, "PBEsol on the mesh": -0.16}, "principal_values_in_HSE06_MHz": [1.35, 1.25, 0.77], "axis_of_b_in_HSE06": "0.55 0.64 0.55"}, {"nucleus": "²⁹Si", "count": 12, "place_Å": "2.78 -5.56 -2.77", "from_the_nearest_atom_with_the_most_spin_Å": 6.8, "neighbours": "4 Ge at 2.40 Å", "spin_on_each_atom": {"HSE06": 0.002, "DD-PBE0": 0.004, "r²SCAN": 0.004, "PBEsol": 0.005, "PBEsol on the mesh": 0.004}, "spin_in_its_sphere_in_HSE06": {"p": 0.001}, "isotropic_a_MHz": {"HSE06": 0.37, "DD-PBE0": 0.3, "r²SCAN": 0.11, "PBEsol": 0.17, "PBEsol on the mesh": -0.28}, "axial_b_MHz": {"HSE06": -0.13, "DD-PBE0": -0.16, "r²SCAN": -0.14, "PBEsol": -0.17, "PBEsol on the mesh": -0.14}, "principal_values_in_HSE06_MHz": [0.53, 0.48, 0.1], "axis_of_b_in_HSE06": "-0.53 0.65 0.53"}], "agreement_between_methods": {"about": "Each is against HSE06. The overlap is 1 − Σ|s − s′|/Σ(|s| + |s′|) over all atoms, and is 1 where their spins are the same. The counts and the mean are over the shells above that have a principal value of 5 MHz or more in HSE06, and the mean is of the changes' sizes, in the principal value whose axis lies nearest to that of HSE06's largest.", "DD-PBE0": {"overlap_of_the_atoms'_spins": 0.92, "shells_with_the_same_sign_of_a": "2 of 2", "same_strongest_shell": true, "mean_change_in_the_largest_principal_value_percent": 32}, "r²SCAN": {"overlap_of_the_atoms'_spins": 0.93, "shells_with_the_same_sign_of_a": "2 of 2", "same_strongest_shell": true, "mean_change_in_the_largest_principal_value_percent": 8}, "PBEsol": {"overlap_of_the_atoms'_spins": 0.85, "shells_with_the_same_sign_of_a": "2 of 2", "same_strongest_shell": true, "mean_change_in_the_largest_principal_value_percent": 53}}, "host_crystal": {"space_group": "F-43m", "primitive_cell_Å": ["2.7734 -2.7734 0.0000", "-2.7734 0.0000 -2.7734", "2.7734 2.7734 0.0000"], "supercell_matrix": [[3, 6, 3], [3, 0, 3], [3, 0, -3]], "nearest_image_Å": 16.6}, "run_times": ["a rough start in PBEsol or PBEsol+U, an HSE06 relaxation, and the couplings in HSE06 and then in the three other methods, and in PBEsol on a mesh, in VASP (216 atoms): 13,390 s on 32 vCPUs (AMD EPYC).", "a rough start in PBEsol or PBEsol+U and an HSE06 relaxation of the other state, in VASP (216 atoms): 4,408 s on 32 vCPUs (Intel Xeon)."]}